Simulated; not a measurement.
{"material": "La₀.₅Y₀.₅ScO₃/K₀.₅Ag₀.₅TaO₃ on K₀.₅Ag₀.₅TaO₃(001)", "family": "junctions of perovskite oxides", "design": {"substrate": "K0.5Ag0.5TaO3", "face": "001", "first": "La0.5Y0.5ScO3", "second": "K0.5Ag0.5TaO3"}, "junction": "La₀.₅Y₀.₅ScO₃/K₀.₅Ag₀.₅TaO₃ on K₀.₅Ag₀.₅TaO₃(001)", "structure": "perovskite", "substrate": "K₀.₅Ag₀.₅TaO₃", "face": "(001)", "method": {"program": "dft", "version": "0.2.0 for most permittivities and relaxations of superlattices", "settings": "PAW at 520 eV. Each layer is relaxed in r²SCAN as a strained bulk crystal. Its band edges are those of a dielectric-dependent hybrid, which is PBE0 with its share of exact exchange set once to the inverse of the layer's electronic permittivity in r²SCAN. r²SCAN adds the shifts from a finer k-mesh and from spin–orbit coupling. The potentials at the atoms of an r²SCAN superlattice line up the two layers, whose middles are held while the interfaces relax, and the barriers are the mean of its two interfaces'."}, "check_against_measurements": {"summary": "The barrier for holes was compared with five measured junctions (Schafranek et al., 2011; Treske et al., 2015; Baniecki et al., 2017; Kim et al., 2019; Hoffmann et al., 2026), which are too few for a verdict. Two of the five are photoemission values that their authors think 0.3 and 0.4 eV too small, and two more junctions were left out since laboratories disagree. Its mean error was 0.58 eV in a value, more than the measured values' mean size of 0.34 eV, and 0.43 eV in a change between two junctions, which beats predicting no change (0.73 eV) only through one of the five. Two barriers calculated as 1.1 eV were measured as 0.16 and 0.30 eV, and one calculated as −0.54 eV as 0.15 eV. HSE06, which hadn't been chosen beforehand, did better on the same five, with 0.37 eV in a value and 0.16 eV in a change. The barrier for electrons did worse than predicting no change, with a mean error of 1.2 eV on six junctions, whose values were derived from valence offsets and gaps, or from tunnelling fits that their authors call underestimates (Kim et al., 2017 and 2019; Cho et al., 2021). Alloys and the gaps are unchecked.", "properties": {"barrier for holes": {"bar": "missed, with too few cases, an error in a change of 0.43 eV, against a bar of 0.35 and 0.73 for predicting no change, and an error in a value of 0.58 eV, against a bar of 0.17", "least_change_taken_as_resolved": "0.75 eV"}}, "failed": {"barrier for electrons": "an error in a change of 0.83 eV, against a bar of 0.13 and 0.27 for predicting no change"}}, "warnings": "An alloy is one small ordered cell, the interfaces are undoped, and the atoms don't vibrate. Whether a layer could be grown, or would relax its strain, separate or take another structure, is untested. Each bulk layer keeps a centre of inversion, so a ferroelectric is calculated unpolarised. The superlattice's free planes can polarise. In five junctions with a titanate, barring their moves in the plane changed the r²SCAN line-up by up to 0.05 eV. Relaxed in the DFT code's r²SCAN, eleven alloys' lattice constants lay from 0.1% below to 0.8% above the interpolated ones, so an alloy's strains can be out by that much. Two B cations in equal amounts are in rock-salt order, whose gap may be far from a random alloy's. The layers share an AO plane at one interface and a BO₂ plane at the other, and the barriers are the mean of the two. Those planes leave no charge even where the cations' valences differ, so any electron gas is left out.", "definitions": "The barrier for electrons is the second layer's conduction edge less the first's, and that for holes is the first's valence edge less the second's. Of the four methods, the last is the result, and the only one that the check against measurements speaks of. The substrate only sets the lattice in the plane. Strain is positive under tension, against a lattice that in an alloy is interpolated linearly between calculated ones.", "barriers_from_the_first_layer_into_the_second_eV": {"r²SCAN": {"electrons": -1.926, "holes": -0.101}, "HSE06": {"electrons": -2.245, "holes": -0.112}, "dielectric-dependent hybrid": {"electrons": -2.305, "holes": -0.31}, "that hybrid with spin–orbit coupling": {"electrons": -2.452, "holes": -0.311}}, "calculated_alignment": "straddling (type I)", "layers": [{"material": "La₀.₅Y₀.₅ScO₃", "is_an_ordered_model_of_an_alloy": true, "strains_along_the_cell_vectors_in_the_plane_percent": [-0.97, -0.97], "principal_strains_in_the_plane_percent": [-0.97, -0.97], "strain_along_the_growth_percent": 1.16, "mean_bonds_A": {"Sc–O": 2.096}, "mean_B_O_B_angles_degrees": {"in the plane": 144.5, "across the plane": 143.4}, "electronic_permittivity_r2scan": 4.5, "share_of_exact_exchange": 0.222, "orbitals_of_the_edges_r2scan": {"valence": {"O 2p": 0.953, "La 5p": 0.012, "La 5d": 0.012, "Y 4d": 0.014}, "conduction": {"O 2p": 0.039, "Sc 3d": 0.686, "La 5d": 0.104, "La 4f": 0.15, "Y 4d": 0.02}}, "gap_eV": {"r²SCAN": 4.585, "HSE06": 5.887, "dielectric-dependent hybrid": 6.351, "that hybrid with spin–orbit coupling": 6.346}, "structure_before_relaxing_A": {"symbols": ["O", "O", "O", "O", "O", "O", "O", "O", "O", "O", "O", "O", "Sc", "Sc", "Sc", "Sc", "La", "Y", "La", "Y"], "cell": [[5.598, 0.0, 0.0], [0.0, 5.598, 0.0], [0.0, 0.0, 8.042038]], "positions": [[1.25955, 1.53945, -0.20104], [4.05855, 1.25955, 0.20104], [1.53945, 4.33845, -0.20104], [4.33845, 4.05855, 0.20104], [0.279916, 0.0, 2.01051], [2.519084, 2.799, 2.01051], [1.25955, 1.53945, 4.222059], [4.05855, 1.25955, 3.819979], [1.53945, 4.33845, 4.222059], [4.33845, 4.05855, 3.819979], [-0.279916, 0.0, 6.031529], [3.078916, 2.799, 6.031529], [0.0, 0.0, 0.0], [2.799, 2.799, 0.0], [0.0, 0.0, 4.021019], [2.799, 2.799, 4.021019], [2.799, 0.0, 2.01051], [0.0, 2.799, 2.01051], [2.799, 0.0, 6.031529], [0.0, 2.799, 6.031529]]}, "structure_after_relaxing_A": {"symbols": ["O", "O", "O", "O", "O", "O", "O", "O", "O", "O", "O", "O", "Sc", "Sc", "Sc", "Sc", "La", "Y", "La", "Y"], "cell": [[5.598, 0.0, 0.0], [0.0, 5.598, 0.0], [0.0, 0.0, 8.087534]], "positions": [[1.097263, 1.7085, 7.556834], [3.929359, 1.131778, 0.442389], [1.668641, 4.466222, 7.645146], [4.500737, 3.8895, 0.530701], [0.54294, 0.305476, 2.021884], [2.098907, 2.947567, 2.021884], [1.097263, 1.7085, 4.574468], [3.929359, 1.131778, 3.601379], [1.668641, 4.466222, 4.486156], [4.500737, 3.8895, 3.513067], [5.05506, -0.305476, 6.065651], [3.499093, 2.650433, 6.065651], [0.0, 0.0, -0.0], [2.799, 2.799, -0.0], [0.0, 0.0, 4.043767], [2.799, 2.799, 4.043767], [2.853724, -0.254511, 2.021884], [-0.099375, 2.517127, 2.021884], [2.744276, 0.254511, 6.065651], [0.099375, 3.080873, 6.065651]]}}, {"material": "K₀.₅Ag₀.₅TaO₃", "is_an_ordered_model_of_an_alloy": true, "strains_along_the_cell_vectors_in_the_plane_percent": [0.0, 0.0], "principal_strains_in_the_plane_percent": [0.0, 0.0], "strain_along_the_growth_percent": 0.54, "mean_bonds_A": {"Ta–O": 1.983}, "mean_B_O_B_angles_degrees": {"in the plane": 179.8, "across the plane": 179.8}, "electronic_permittivity_r2scan": 5.31, "share_of_exact_exchange": 0.188, "orbitals_of_the_edges_r2scan": {"valence": {"O 2p": 0.82, "Ag 4d": 0.178}, "conduction": {"Ta 5d": 1.0}}, "gap_eV": {"r²SCAN": 2.558, "HSE06": 3.53, "dielectric-dependent hybrid": 3.735, "that hybrid with spin–orbit coupling": 3.584}, "structure_before_relaxing_A": {"symbols": ["O", "O", "O", "O", "O", "O", "O", "O", "O", "O", "O", "O", "Ta", "Ta", "Ta", "Ta", "K", "Ag", "K", "Ag"], "cell": [[5.598, 0.0, 0.0], [0.0, 5.598, 0.0], [0.0, 0.0, 7.917]], "positions": [[1.25955, 1.53945, -0.197919], [4.05855, 1.25955, 0.197919], [1.53945, 4.33845, -0.197919], [4.33845, 4.05855, 0.197919], [0.279908, 0.0, 1.97925], [2.519092, 2.799, 1.97925], [1.25955, 1.53945, 4.156419], [4.05855, 1.25955, 3.760581], [1.53945, 4.33845, 4.156419], [4.33845, 4.05855, 3.760581], [-0.279908, 0.0, 5.93775], [3.078908, 2.799, 5.93775], [0.0, 0.0, 0.0], [2.799, 2.799, 0.0], [0.0, 0.0, 3.9585], [2.799, 2.799, 3.9585], [2.799, 0.0, 1.97925], [0.0, 2.799, 1.97925], [2.799, 0.0, 5.93775], [0.0, 2.799, 5.93775]]}, "structure_after_relaxing_A": {"symbols": ["O", "O", "O", "O", "O", "O", "O", "O", "O", "O", "O", "O", "Ta", "Ta", "Ta", "Ta", "K", "Ag", "K", "Ag"], "cell": [[5.598, 0.0, 0.0], [0.0, 5.598, 0.0], [0.0, 0.0, 7.959881]], "positions": [[1.400765, 1.398228, 7.957234], [4.196732, 1.397726, -3.3e-05], [1.401268, 4.200274, 7.959914], [4.197235, 4.199772, 0.002647], [0.00146, 0.002152, 1.98997], [2.796919, 2.797313, 1.98997], [1.400765, 1.398228, 3.982587], [4.196732, 1.397726, 3.979973], [1.401268, 4.200274, 3.979908], [4.197235, 4.199772, 3.977294], [5.59654, -0.002152, 5.969911], [2.801081, 2.800687, 5.969911], [-0.0, -0.0, -0.0], [2.799, 2.799, 0.0], [-0.0, -0.0, 3.979941], [2.799, 2.799, 3.979941], [2.79897, -4.2e-05, 1.98997], [1.6e-05, 2.798903, 1.98997], [2.79903, 4.2e-05, 5.969911], [-1.6e-05, 2.799097, 5.969911]]}}], "superlattice": {"thicknesses_A": {"K₀.₅Ag₀.₅TaO₃": 21.9, "La₀.₅Y₀.₅ScO₃": 26.3}, "atoms_held": [1, 3, 6, 8, 11, 14, 17, 20, 23, 26, 29, 31, 34, 36, 39, 42, 45, 48, 51, 53, 56, 59, 63, 66, 70, 73, 76, 79, 82, 85, 89, 92, 95, 98, 102, 105, 108, 111, 115, 118], "structure_before_relaxing_A": {"symbols": ["O", "O", "O", "O", "O", "O", "O", "O", "O", "O", "O", "O", "O", "O", "O", "O", "O", "O", "O", "O", "O", "O", "O", "O", "O", "O", "O", "O", "O", "O", "O", "O", "O", "Ta", "Ta", "Ta", "Ta", "Ta", "Ta", "Ta", "Ta", "Ta", "Ta", "Ta", "K", "K", "K", "Ag", "Ag", "Ag", "K", "K", "Ag", "Ag", "Ag", "O", "O", "O", "O", "O", "O", "O", "O", "O", "O", "O", "O", "O", "O", "O", "O", "O", "O", "O", "O", "O", "O", "O", "O", "O", "O", "O", "O", "O", "O", "O", "O", "O", "O", "O", "O", "O", "O", "O", "Sc", "Sc", "Sc", "Sc", "Sc", "Sc", "Sc", "Sc", "Sc", "Sc", "Sc", "Sc", "Sc", "La", "La", "La", "Y", "Y", "Y", "La", "La", "La", "La", "Y", "Y", "Y"], "cell": [[5.598, 0.0, 0.0], [0.0, 5.598, 0.0], [0.0, 0.0, 48.174158]], "positions": [[1.400765, 1.398228, 48.171511], [1.400765, 1.398228, 7.957234], [1.400765, 1.398228, 15.917115], [4.196732, 1.397726, 7.959848], [4.196732, 1.397726, 15.919729], [1.401268, 4.200274, 3.3e-05], [1.401268, 4.200274, 7.959914], [1.401268, 4.200274, 15.919795], [4.197235, 4.199772, 7.962528], [4.197235, 4.199772, 15.922409], [0.00146, 0.002152, 1.98997], [0.00146, 0.002152, 9.949851], [0.00146, 0.002152, 17.909732], [2.796919, 2.797313, 1.98997], [2.796919, 2.797313, 9.949851], [2.796919, 2.797313, 17.909732], [1.400765, 1.398228, 3.982587], [1.400765, 1.398228, 11.942468], [1.400765, 1.398228, 19.902349], [4.196732, 1.397726, 3.979973], [4.196732, 1.397726, 11.939854], [4.196732, 1.397726, 19.899735], [1.401268, 4.200274, 3.979908], [1.401268, 4.200274, 11.939789], [1.401268, 4.200274, 19.89967], [4.197235, 4.199772, 3.977294], [4.197235, 4.199772, 11.937175], [4.197235, 4.199772, 19.897056], [5.59654, 5.595848, 5.969911], [5.59654, 5.595848, 13.929792], [2.801081, 2.800687, 5.969911], [2.801081, 2.800687, 13.929792], [2.801081, 2.800687, 21.889673], [-0.0, -0.0, -0.0], [-0.0, -0.0, 7.959881], [-0.0, -0.0, 15.919762], [2.799, 2.799, 7.959881], [2.799, 2.799, 15.919762], [-0.0, -0.0, 3.979941], [-0.0, -0.0, 11.939822], [-0.0, -0.0, 19.899703], [2.799, 2.799, 3.979941], [2.799, 2.799, 11.939822], [2.799, 2.799, 19.899703], [2.79897, 5.597958, 1.98997], [2.79897, 5.597958, 9.949851], [2.79897, 5.597958, 17.909732], [1.6e-05, 2.798903, 1.98997], [1.6e-05, 2.798903, 9.949851], [1.6e-05, 2.798903, 17.909732], [2.79903, 4.2e-05, 5.969911], [2.79903, 4.2e-05, 13.929792], [5.597984, 2.799097, 5.969911], [5.597984, 2.799097, 13.929792], [5.597984, 2.799097, 21.889673], [1.097263, 1.7085, 23.380856], [1.097263, 1.7085, 31.46839], [1.097263, 1.7085, 39.555924], [3.929359, 1.131778, 24.353945], [3.929359, 1.131778, 32.441479], [3.929359, 1.131778, 40.529013], [3.929359, 1.131778, 0.442389], [1.668641, 4.466222, 23.469168], [1.668641, 4.466222, 31.556702], [1.668641, 4.466222, 39.644236], [4.500737, 3.8895, 24.442257], [4.500737, 3.8895, 32.529791], [4.500737, 3.8895, 40.617325], [4.500737, 3.8895, 0.530701], [0.54294, 0.305476, 25.93344], [0.54294, 0.305476, 34.020974], [0.54294, 0.305476, 42.108508], [2.098907, 2.947567, 25.93344], [2.098907, 2.947567, 34.020974], [2.098907, 2.947567, 42.108508], [1.097263, 1.7085, 28.486024], [1.097263, 1.7085, 36.573558], [1.097263, 1.7085, 44.661092], [3.929359, 1.131778, 27.512935], [3.929359, 1.131778, 35.600469], [3.929359, 1.131778, 43.688003], [1.668641, 4.466222, 28.397712], [1.668641, 4.466222, 36.485246], [1.668641, 4.466222, 44.57278], [4.500737, 3.8895, 27.424623], [4.500737, 3.8895, 35.512157], [4.500737, 3.8895, 43.599691], [5.05506, 5.292524, 21.889673], [5.05506, 5.292524, 29.977207], [5.05506, 5.292524, 38.064741], [5.05506, 5.292524, 46.152275], [3.499093, 2.650433, 29.977207], [3.499093, 2.650433, 38.064741], [3.499093, 2.650433, 46.152275], [-0.0, -0.0, 23.911556], [-0.0, -0.0, 31.99909], [-0.0, -0.0, 40.086624], [2.799, 2.799, 23.911556], [2.799, 2.799, 31.99909], [2.799, 2.799, 40.086624], [2.799, 2.799, -0.0], [-0.0, -0.0, 27.955323], [-0.0, -0.0, 36.042857], [-0.0, -0.0, 44.130391], [2.799, 2.799, 27.955323], [2.799, 2.799, 36.042857], [2.799, 2.799, 44.130391], [2.853724, 5.343489, 25.93344], [2.853724, 5.343489, 34.020974], [2.853724, 5.343489, 42.108508], [5.498625, 2.517127, 25.93344], [5.498625, 2.517127, 34.020974], [5.498625, 2.517127, 42.108508], [2.744276, 0.254511, 21.889673], [2.744276, 0.254511, 29.977207], [2.744276, 0.254511, 38.064741], [2.744276, 0.254511, 46.152275], [0.099375, 3.080873, 29.977207], [0.099375, 3.080873, 38.064741], [0.099375, 3.080873, 46.152275]]}, "structure_after_relaxing_A": {"symbols": ["O", "O", "O", "O", "O", "O", "O", "O", "O", "O", "O", "O", "O", "O", "O", "O", "O", "O", "O", "O", "O", "O", "O", "O", "O", "O", "O", "O", "O", "O", "O", "O", "O", "Ta", "Ta", "Ta", "Ta", "Ta", "Ta", "Ta", "Ta", "Ta", "Ta", "Ta", "K", "K", "K", "Ag", "Ag", "Ag", "K", "K", "Ag", "Ag", "Ag", "O", "O", "O", "O", "O", "O", "O", "O", "O", "O", "O", "O", "O", "O", "O", "O", "O", "O", "O", "O", "O", "O", "O", "O", "O", "O", "O", "O", "O", "O", "O", "O", "O", "O", "O", "O", "O", "O", "O", "Sc", "Sc", "Sc", "Sc", "Sc", "Sc", "Sc", "Sc", "Sc", "Sc", "Sc", "Sc", "Sc", "La", "La", "La", "Y", "Y", "Y", "La", "La", "La", "La", "Y", "Y", "Y"], "cell": [[5.598, 0.0, 0.0], [0.0, 5.598, 0.0], [0.0, 0.0, 48.174158]], "positions": [[1.146376, 1.523246, 47.648863], [1.400765, 1.398228, 7.957234], [1.388225, 1.408476, 15.830262], [4.196732, 1.397726, 7.959848], [4.182997, 1.392759, 15.945217], [1.565451, 4.385918, -0.471728], [1.401268, 4.200274, 7.959914], [1.408991, 4.215334, 15.892029], [4.197235, 4.199772, 7.962528], [4.20358, 4.190329, 15.984359], [0.181642, 0.104324, 1.953978], [0.00146, 0.002152, 9.949851], [0.119517, 0.093567, 17.903708], [2.568547, 2.762872, 2.041468], [2.796919, 2.797313, 9.949851], [2.606085, 2.739748, 17.902104], [1.382227, 1.411213, 4.104951], [1.400765, 1.398228, 11.942468], [1.354792, 1.441202, 20.144406], [4.187587, 1.369586, 3.924804], [4.196732, 1.397726, 11.939854], [4.051818, 1.19098, 19.848314], [1.427818, 4.235164, 4.043332], [1.401268, 4.200274, 11.939789], [1.634254, 4.368222, 20.054409], [4.236358, 4.181237, 3.882573], [4.197235, 4.199772, 11.937175], [4.405494, 3.999905, 19.571255], [5.552973, 5.57926, 5.972225], [5.59654, 5.595848, 13.929792], [2.851384, 2.812895, 5.981162], [2.801081, 2.800687, 13.929792], [3.170527, 2.83697, 21.795727], [-0.029835, -0.002702, 0.037457], [0.0, 0.0, 7.959881], [0.022745, -0.001849, 15.914257], [2.799, 2.799, 7.959881], [2.803763, 2.788512, 15.91187], [0.043107, -0.00929, 4.017139], [0.0, 0.0, 11.939822], [-0.008737, 0.024757, 19.897439], [2.82289, 2.780178, 3.949097], [2.799, 2.799, 11.939822], [2.858916, 2.86642, 19.885743], [2.822711, 5.546794, 2.0392], [2.79897, 5.597958, 9.949851], [2.808469, 5.592813, 17.858542], [0.061284, 2.762475, 1.995824], [1.6e-05, 2.798903, 9.949851], [0.052458, 2.777521, 17.862373], [2.811808, -0.002723, 5.980644], [2.79903, 4.2e-05, 13.929792], [5.59463, 2.798919, 5.972839], [5.597984, 2.799097, 13.929792], [5.558309, 2.879807, 22.145411], [1.234267, 1.577404, 23.445238], [1.097263, 1.7085, 31.46839], [1.09646, 1.709016, 39.551567], [3.967504, 1.107756, 24.219419], [3.929359, 1.131778, 32.441479], [3.931877, 1.138651, 40.533567], [3.971084, 1.020975, 0.00438], [1.85542, 4.585788, 23.704745], [1.668641, 4.466222, 31.556702], [1.666775, 4.468853, 39.648532], [4.501637, 3.889779, 24.54123], [4.500737, 3.8895, 32.529791], [4.496079, 3.895709, 40.617656], [4.612882, 3.867631, 0.166549], [0.52425, 0.291577, 25.953209], [0.54294, 0.305476, 34.020974], [0.533481, 0.315306, 42.102329], [2.118571, 2.906568, 25.957546], [2.098907, 2.947567, 34.020974], [2.093068, 2.934696, 42.092853], [1.106595, 1.709384, 28.49216], [1.097263, 1.7085, 36.573558], [1.06895, 1.716096, 44.673323], [3.955629, 1.150154, 27.512183], [3.929359, 1.131778, 35.600469], [3.902285, 1.105426, 43.721574], [1.679389, 4.467809, 28.402271], [1.668641, 4.466222, 36.485246], [1.688105, 4.49221, 44.48787], [4.518383, 3.884644, 27.472544], [4.500737, 3.8895, 35.512157], [4.500119, 3.880149, 43.607425], [5.261549, 5.350259, 21.798043], [5.057356, 5.295437, 29.987604], [5.05506, 5.292524, 38.064741], [5.146191, 5.305402, 46.154388], [3.50184, 2.647142, 29.989747], [3.499093, 2.650433, 38.064741], [3.423984, 2.705535, 46.112061], [0.055237, -0.076938, 23.947218], [0.0, 0.0, 31.99909], [-0.003408, 0.0051, 40.07836], [2.776936, 2.794616, 23.955286], [2.799, 2.799, 31.99909], [2.797584, 2.798339, 40.079203], [2.857031, 2.810679, 0.015608], [0.007668, -0.003068, 27.968665], [0.0, 0.0, 36.042857], [0.010193, -0.005059, 44.100522], [2.812265, 2.80241, 27.970217], [2.799, 2.799, 36.042857], [2.769838, 2.792148, 44.114983], [2.872049, 5.356501, 25.920972], [2.853724, 5.343489, 34.020974], [2.848419, 5.336527, 42.104158], [5.513908, 2.506281, 25.982893], [5.498625, 2.517127, 34.020974], [5.493042, 2.524669, 42.100011], [2.765765, 0.215216, 22.014893], [2.74715, 0.25475, 29.981767], [2.744276, 0.254511, 38.064741], [2.760541, 0.223803, 46.102409], [0.098908, 3.081758, 29.974309], [0.099375, 3.080873, 38.064741], [0.037982, 3.051399, 46.194222]]}}, "run_times": ["r²SCAN relaxation of a strained layer in the DFT code, 4 runs (20 atoms): 34 to 54 s each on 16 vCPUs (AMD EPYC).", "r²SCAN bands and permittivity of a strained layer in the DFT code, 2 runs (20 atoms): 83 to 146 s each on 16 vCPUs (AMD EPYC, Intel Xeon).", "r²SCAN, HSE06, dielectric-dependent hybrid and spin–orbit levels of a strained layer in the DFT code, 2 runs (20 atoms): 121 to 135 s each on 16 vCPUs (AMD EPYC).", "r²SCAN relaxation of the superlattice (120 atoms): 199 s on 16 vCPUs (AMD EPYC)."]}